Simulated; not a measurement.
{"formula": "CsRe3O6F10", "space_group": "P-1", "property": "Bader charges", "method": {"name": "r²SCAN, with Bader's analysis of the density", "program": "our DFT code", "known_error": "In our tests on over 100 crystals, our DFT code's and VASP's mean charges of an element differed by 0.01 e in the median, and by about 0.3 e at most, in perchlorates, where our DFT code's match a calculation with all the electrons."}, "notes": ["Sites are numbered by element in the order of the structure's list, and are given only where an element's atoms differ by 0.05 e or more.", "A Bader charge is not an oxidation state: in a salt it's usually smaller, and in an alloy it also counts how the atoms share the space.", "Our own script averages the atoms' charges, and gives any maximum of the density on a bond between two like atoms of a non-metal or metalloid to those atoms.", "The values leave out spin–orbit coupling.", "The remaining notes are on the crystal's structure and ground state.", "The gap of a halide in r²SCAN is typically 25 to 35% too narrow, by our tests.", "With spin–orbit coupling a gap in r²SCAN is usually too narrow, so it needn't be nearer the real one than the gap without."], "caution": "The crystal's structure or ground state is in some doubt; see the notes after the results.", "values": {"mean_charges_e": {"Cs": 0.97, "Re": 3.22, "O": -0.7, "F": -0.64}, "charges_of_unlike_sites_e": {"O1": -0.71, "O2": -0.7, "O3": -0.67, "O4": -0.73, "O5": -0.68, "O6": -0.73, "F1": -0.6, "F2": -0.59, "F3": -0.59, "F4": -0.67, "F5": -0.74, "F6": -0.67, "F7": -0.73, "F8": -0.62, "F9": -0.59, "F10": -0.6}, "mean_basin_volumes_Å3": {"Cs": 35.8, "Re": 9.0, "O": 17.5, "F": 15.1}}, "structure": {"cell": {"a": 7.232, "b": 9.897, "c": 10.389, "alpha": 114.91, "beta": 90.87, "gamma": 93.16}, "sites": [["Cs", "2i", 0.1884, 0.2106, 0.1201], ["Re", "2i", 0.2389, 0.4777, 0.6703], ["Re", "2i", 0.2605, 0.7216, 0.1175], ["Re", "2i", 0.2821, 0.8699, 0.6384], ["O", "2i", 0.2256, 0.4113, 0.4924], ["O", "2i", 0.2665, 0.8322, 0.2919], ["O", "2i", 0.2955, 0.3294, 0.697], ["O", "2i", 0.3132, 0.5544, 0.1108], ["O", "2i", 0.3549, 0.0186, 0.6111], ["O", "2i", 0.3843, 0.7276, 0.5108], ["F", "2i", 0.006, 0.6736, 0.0907], ["F", "2i", 0.0131, 0.5347, 0.3023], ["F", "2i", 0.0517, 0.8301, 0.5448], ["F", "2i", 0.1357, 0.9668, 0.8023], ["F", "2i", 0.1693, 0.6865, 0.6914], ["F", "2i", 0.1957, 0.8701, 0.0525], ["F", "2i", 0.2389, 0.6017, 0.8871], ["F", "2i", 0.4581, 0.8912, 0.7804], ["F", "2i", 0.4739, 0.5723, 0.6994], ["F", "2i", 0.5023, 0.2285, 0.9227]], "relaxed_in": "r²SCAN", "starting_structure": "a calculated one from the Materials Project"}, "ground_state": {"method": "r²SCAN", "program": "our DFT code", "energy_above_hull_meV_per_atom": 0, "magnetic_order": "none"}, "notes_on_the_results": {"notes": ["The basins leave out 5% of the cell, where the density is under 0.001 electrons per bohr³.", "The remaining notes are on the crystal's structure and ground state.", "The ground state's band edges weren't searched for again with spin–orbit coupling, so its gap with that may be too wide."]}, "run_times": {"this_property": ["Our DFT code, r²SCAN single point with Bader charges (40 atoms, 60 k-points): 46 s on 16 vCPUs (Intel Xeon)."]}}